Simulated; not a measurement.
{"material": "Pm-3m PdCu₃(111) on P-31c Ti₆O(0001)", "family": "joints between two conductors", "design": {"substrate": "Ti6O", "film": "PdCu3", "fit": 1}, "method": "One abrupt interface between two stoichiometric slabs in vacuum, at 0 K, with the film strained to the substrate. Each crystal was relaxed beforehand in r²SCAN+rVV10 in VASP. The learned potential PET-MAD ranked its faces and endings, and with D3 chose the arrangement, and but for a ferromagnet set the film's thinning and inner displacements and each slab's far face, which DFT holds as they are. r²SCAN+rVV10 in our DFT code (PAW, 480 eV, dipole correction) relaxed up to 6 Å on each side of the interface, and the same atoms of each slab alone, for up to three pairs of endings. The values are those of the pair with the highest work of separation less what its two cuts cost in the potential.", "check_against_measurements": {"summary": "The works were compared with published values for 30 pairs. The 6 pairs of solid elements, whose values rest on estimated surface energies, were 0.27 J/m² off (root mean square), but the 24 of a metal on a carbide, nitride or boride, mostly measured as liquid drops and then raised by 28% (the median by which the solid metals' calculated surface energies exceed their liquids' measured surface tensions), were 1.3 J/m² too high on average, and their differences hardly beat predicting none (1.15 against 1.26 J/m²). The work functions of 41 faces, nearly all of elements, were 0.31 eV off, and 0.11 eV too low on average. Works between other compounds, and the distance, are unchecked. About a fifth of the library was added after this comparison: most of its magnets, ordered alloys and semimetals, every crystal of over 24 atoms, and those with Pr, Nd or a noble gas.", "properties": {"work of separation": {"bar": "missed, with an error in a change of 1.18 J/m², against a bar of 0.45 and 1.44 for predicting no change", "least_change_taken_as_resolved": "1.45 J/m²"}, "contact potential": {"bar": "missed, with an error in a change of 0.41 eV, against a bar of 0.30 and 0.82 for predicting no change", "least_change_taken_as_resolved": "0.45 eV"}}}, "warnings": ["Nothing tests whether the two crystals would react, or whether this interface could be grown. Other faces, endings or oxygen contents can give very different values."], "substrate": {"formula": "Ti6O", "space_group": "P-31c", "lattice_lengths_A": [5.097, 5.097, 9.437], "face": "(0001)", "cells_in_the_ending": 1, "outer_planes_before_relaxing": "Ti₃, Ti₃ at 2.2 Å", "bare_work_function_eV": 4.65}, "film": {"formula": "PdCu3", "space_group": "Pm-3m", "lattice_lengths_A": [3.665, 3.665, 3.665], "face": "(111)", "cells_in_the_ending": 1, "outer_planes_before_relaxing": "PdCu₃, PdCu₃ at 2.1 Å", "bare_work_function_eV": 4.96}, "fit": "1 cell of PdCu₃(111) on 1 of Ti₆O(0001), with [1-10] along [11-20], in 22.5 Å² and 45 atoms; the film is strained by −1.7% and −1.7% in the plane and +1.3% along its normal", "values": {"work_of_separation_J_per_m2": 4.33, "shortest_distance_across_A": 2.46, "contact_potential_eV": 0.3}, "standard_errors": {}, "definitions": {"work_of_separation_J_per_m2": "The energy to part the interface into two relaxed slabs, with the film still strained.", "shortest_distance_across_A": "The shortest distance between an atom of the substrate and one of the film.", "contact_potential_eV": "The film's work function less the substrate's, on the bare faces that join."}, "search": ["the learned potential PET-MAD, with D3's dispersion, relaxed 30 placings of 2 pairs of endings, and has a work of separation of 4.79 J/m² for this one", "Ti₆O ends, before relaxing and in one cell of its face, in Ti₃, Ti₃ at 2.2 Å", "PdCu₃ ends, before relaxing and in one cell of its face, in PdCu₃, PdCu₃ at 2.1 Å"], "other_endings": [], "bonding": "shortest distance across 2.46 Å (Cu–Ti, the film's atom first); contacts within 1.17 times their covalent radii and 0.7 Å of both atoms' shortest: Cu–Ti 22.2 per nm² at 2.46–2.79 Å, Pd–Ti 8.9 per nm² at 2.54–2.68 Å", "structure": {"cell_A": [[5.097, 0.0, 0.0], [-2.549, 4.414, 0.0], [0.0, 0.0, 40.32]], "symbols": "O Ti Ti Ti Ti Ti Ti O Ti Ti Ti Ti Ti Ti O Ti Ti Ti Ti Ti Ti Pd Cu Cu Cu Pd Cu Cu Cu Pd Cu Cu Cu Pd Cu Cu Cu Pd Cu Cu Cu Pd Cu Cu Cu", "substrate_atoms": 21, "positions_from_the_learned_potential_A": [[2.54, 1.47, 7.4], [3.36, 2.89, 8.41], [3.37, 0.05, 8.41], [0.9, 1.46, 8.41], [-0.84, 1.48, 10.64], [-0.84, 4.4, 10.64], [1.68, 2.94, 10.63], [-0.0, 2.94, 11.85], [0.83, 1.48, 13.09], [0.85, 4.4, 13.09], [-1.68, 2.95, 13.09], [1.72, 2.93, 15.34], [1.71, 0.02, 15.34], [4.24, 1.47, 15.34], [2.56, 1.48, 16.56], [3.39, 2.93, 17.77], [3.41, 0.02, 17.79], [0.88, 1.5, 17.78], [-0.84, 1.49, 20.01], [-0.85, 4.41, 19.99], [1.74, 2.94, 20.06], [0.29, 2.31, 32.92], [1.58, 0.12, 32.87], [4.09, 0.12, 32.87], [2.84, 2.29, 32.87], [2.84, 3.79, 30.77], [4.12, 1.58, 30.78], [1.56, 1.58, 30.77], [0.29, 3.78, 30.77], [2.84, 0.84, 28.67], [1.56, 3.05, 28.66], [-0.99, 3.05, 28.65], [0.29, 0.84, 28.65], [0.29, 2.31, 26.53], [1.56, 0.1, 26.56], [4.11, 0.11, 26.54], [2.84, 2.31, 26.54], [2.84, 3.78, 24.42], [4.13, 1.58, 24.37], [1.58, 1.55, 24.44], [0.27, 3.82, 24.45], [2.8, 0.85, 22.16], [1.42, 3.0, 22.48], [-1.03, 3.02, 22.21], [0.26, 0.76, 22.21]], "relaxed_positions_A": [[2.54, 1.47, 7.4], [3.36, 2.89, 8.41], [3.37, 0.05, 8.41], [0.9, 1.46, 8.41], [-0.84, 1.48, 10.64], [-0.84, 4.4, 10.64], [1.68, 2.94, 10.63], [-0.0, 2.94, 11.85], [0.83, 1.48, 13.09], [0.85, 4.4, 13.09], [-1.68, 2.95, 13.09], [1.71, 2.94, 15.33], [1.71, 0.03, 15.33], [4.24, 1.47, 15.33], [2.56, 1.48, 16.56], [3.38, 2.94, 17.79], [3.41, 0.03, 17.8], [0.88, 1.51, 17.81], [-0.84, 1.49, 20.01], [-0.85, 4.42, 20.0], [1.73, 2.97, 20.04], [0.28, 2.3, 32.97], [1.57, 0.1, 32.92], [4.08, 0.1, 32.92], [2.83, 2.28, 32.92], [2.83, 3.77, 30.82], [4.11, 1.57, 30.83], [1.54, 1.57, 30.83], [0.28, 3.76, 30.83], [2.83, 0.83, 28.72], [1.55, 3.03, 28.71], [-1.0, 3.04, 28.71], [0.28, 0.83, 28.71], [0.28, 2.3, 26.57], [1.55, 0.09, 26.59], [4.1, 0.09, 26.58], [2.83, 2.29, 26.58], [2.84, 3.75, 24.46], [4.12, 1.55, 24.41], [1.58, 1.52, 24.47], [0.28, 3.8, 24.47], [2.79, 0.82, 22.14], [1.41, 2.96, 22.48], [-1.05, 3.0, 22.24], [0.24, 0.74, 22.25]], "largest_force_eV_per_A": 0.013}, "run_times": ["structure search with the learned potential PET-MAD and D3 (45 atoms): 136 s on 16 vCPUs (AMD EPYC).", "r²SCAN+rVV10 relaxation of a slab in our DFT code, 3 runs (21 to 45 atoms): 50 to 126 s each on 16 vCPUs (AMD EPYC, Intel Xeon).", "r²SCAN+rVV10 single point of a slab in our DFT code, 3 runs (21 to 45 atoms): 36 to 160 s each on 16 vCPUs (Intel Xeon)."]}